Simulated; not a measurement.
{"formula": "RbF", "space_group": "Fm-3m", "property": "sound speeds, the Debye temperature, and rough estimates of the thermal conductivity", "method": {"name": "Christoffel's equation for sound, starting from the crystal as relaxed in revTPSS", "program": "VASP 6.6.1", "run_in": "revTPSS", "by_quantity": ["Debye temperature, longitudinal speed of sound, transverse speed of sound: revTPSS, from the elastic constants"], "in_general": "The elastic constants, from strained cells in the ground state's own method, give the speeds and the Debye temperature. Cahill's model gives the conductivity of a glass, and Slack's formula a rough one for the crystal, with no scattering calculated and the anharmonicity guessed from Poisson's ratio. In our test on 51 measured crystals, with r²SCAN's elastic constants, Slack's was typically off by a factor of 2.6, either way. The ground state's own program gives the stresses. Our own scripts fit the elastic constants to them, and apply the published formulas.", "as_run": ["The strained cells have a finer grid for the orbitals than the relaxation had (PREC = Accurate)."]}, "structure": {"cell": {"a": 5.705}, "sites": [["Rb", "4a", 0, 0, 0], ["F", "4b", 0.5, 0.5, 0.5]], "relaxed_in": "revTPSS", "starting_structure": "a measured one from the Crystallography Open Database"}, "values": {"longitudinal_sound_speed_of_a_polycrystal_in_km/s": 3.37, "shear_sound_speed_of_a_polycrystal_in_km/s": 1.88, "Debye_mean_of_the_sound_speeds_in_km/s": 2.08, "highest_sound_speed_in_any_direction_in_km/s": 3.67, "lowest_sound_speed_in_any_direction_in_km/s": 1.66, "acoustic_impedance_of_a_polycrystal_in_MRayl": 12.6, "Debye_temperature_from_the_elastic_constants_in_K": 217, "least_lattice_thermal_conductivity_at_300_K_by_Cahill's_model_in_W/(m_K)": 0.47, "lattice_thermal_conductivity_at_300_K_by_Slack's_formula_in_W/(m_K)": 3.8}, "notes_on_the_results": {"notes": ["Sound, from the elastic constants by VASP's revTPSS: in a polycrystal 3.37 km/s lengthwise and 1.88 in shear, from a bulk modulus of 24.8 GPa, a shear modulus of 13.2 GPa and a density of 3.74 g/cm³. Its acoustic impedance is 12.6 MRayl.", "The three waves' speeds in km/s are 3.67, 1.66 and 1.66 along a. Over all directions they range from 1.66 to 3.67.", "Debye temperature: 217 K, from a mean speed of 2.08 km/s, which is over the single crystal's directions and weights the slowest waves most.", "Cahill's model gives 0.47 W/(m K) at 300 K for the conductivity that its lattice would have as a glass, which is roughly the least that it could have.", "Slack's formula gives 3.8 W/(m K) at 300 K, for 2 atoms in the primitive cell and a Grüneisen parameter of 1.62, which is only guessed from Poisson's ratio, 0.27. No scattering of phonons was calculated.", "The strained cells have a finer grid for the orbitals than the relaxation had (PREC = Accurate).", "Each strained cell's stress is from a further run on its relaxed atoms, which was restarted until that stress changed by under 0.004 GPa."]}, "run_times": {"this_calculation": ["The learned potential PET-OMat, finite-difference Hessian to precondition DFT's relaxation, 2 runs (2 atoms): 1 s each on 4 vCPUs (AMD EPYC).", "VASP, revTPSS relaxation in a fixed cell for the elastic constants, 2 runs (2 atoms, 7×7×7 k-mesh, 1 step): 73 to 79 s each on 4 vCPUs (AMD EPYC).", "VASP, revTPSS single point for the elastic constants, 2 runs (2 atoms, 7×7×7 k-mesh, restarted until its stress was steady): 94 s to 1.7 min each on 4 vCPUs (AMD EPYC).", "Together these used 23 vCPU-minutes."]}}